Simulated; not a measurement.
{"formula": "SrGeOSe2", "space_group": "P2_12_12_1", "property": "Seebeck coefficient against doping and temperature", "of": {"carriers": "electrons"}, "method": {"name": "Boltzmann equation at a constant relaxation time, on HSE06's bands with spin–orbit coupling, as our own script fitted them to its levels and r²SCAN's", "program": "The DFT code and BoltzTraP2 26.3.1", "known_error": "In our only tests with gaps over 1 eV in r²SCAN, on three oxides and TiCoSb, whose gaps reach 2.2 eV, it fell short of all 14 measured coefficients, typically by a third. Our checks add no k-points between the lines that a note describes, so a value can occasionally be off by several times what they show, above all where many bands cross near an edge, as in a supercell."}, "notes": ["Each mass is that of one parabolic band with as many electrons and the same conductivity or Seebeck coefficient.", "The values without an axis are for grains of all orientations side by side.", "While one sign of carrier conducts, the coefficient depends on how the relaxation time changes with energy, and not on its length. The second set of values has scattering in proportion to the density of states, which in doped crystals missed measurements by more, nearly always falling short, and sometimes had the wrong sign.", "Doping only moves the Fermi level in the static crystal's bands, which is crude at 10²¹ per cm³. Phonon drag and polarons are left out, and whether the crystal can be so doped or so heated isn't calculated.", "The remaining notes are on the crystal's structure and ground state.", "The gap in r²SCAN is typically 20 to 30% too narrow, by our tests."], "caution": "Some of these results are doubtful; see the notes after them.", "structure": {"cell": {"a": 4.695, "b": 8.38, "c": 12.666}, "sites": [["Sr", "4a", 0.0816, 0.0668, 0.146], ["Ge", "4a", 0.2325, 0.3393, 0.5671], ["O", "4a", 0.0209, 0.82, 0.0384], ["Se", "4a", 0.0777, 0.2502, 0.7297], ["Se", "4a", 0.079, 0.4132, 0.0324]], "relaxed_in": "r²SCAN", "starting_structure": "a calculated one from the Open Quantum Materials Database"}, "values": {"net_doping_per_cm3": [1e+18, 1e+19, 1e+20, 1e+21], "seebeck_coefficient_microvolt_per_K": {"300 K": [-346, -162, -48, null], "600 K": [-440, -248, -94, -70], "900 K": [-507, -313, -148, -88]}, "seebeck_coefficient_with_scattering_by_density_of_states_microvolt_per_K": {"300 K": [-297, -117, -15, null], "600 K": [-381, -189, -35, 72], "900 K": [-435, -240, -66, 60]}, "seebeck_coefficient_by_axis_microvolt_per_K": {"a": {"300 K": [-345, -162, -46, null], "600 K": [-438, -245, -90, -53], "900 K": [-502, -307, -140, -71]}, "b": {"300 K": [-347, -164, -51, null], "600 K": [-444, -252, -103, -92], "900 K": [-519, -325, -166, -112]}, "c": {"300 K": [-346, -162, -46, null], "600 K": [-437, -245, -89, null], "900 K": [-499, -304, -135, null]}}, "conductivity_over_relaxation_time_1e18_per_ohm_m_s": {"300 K": [0.083, 0.8, 6.2, null], "600 K": [0.073, 0.71, 5.6, 21], "900 K": [0.059, 0.58, 4.7, 20]}, "conductivity_over_relaxation_time_by_axis_1e18_per_ohm_m_s": {"a": {"300 K": [0.072, 0.69, 5.2, null], "600 K": [0.063, 0.61, 4.7, 15], "900 K": [0.05, 0.49, 3.8, 14]}, "b": {"300 K": [0.088, 0.85, 6.9, null], "600 K": [0.079, 0.77, 6.4, 32], "900 K": [0.066, 0.65, 5.5, 29]}, "c": {"300 K": [0.09, 0.87, 6.5, null], "600 K": [0.078, 0.76, 5.8, 17], "900 K": [0.062, 0.6, 4.7, 16]}}, "fermi_level_above_the_conduction_band_bottom_eV": {"300 K": [-0.04, 0.04, 0.21, null], "600 K": [-0.14, -0.01, 0.19, 0.48], "900 K": [-0.27, -0.08, 0.14, 0.44]}, "conductivity_mass_in_electron_masses": {"300 K": [0.34, 0.35, 0.45, null], "600 K": [0.39, 0.4, 0.5, 1.3], "900 K": [0.47, 0.49, 0.6, 1.4]}, "seebeck_mass_in_electron_masses": {"300 K": [0.32, 0.32, 0.35, null], "600 K": [0.33, 0.33, 0.36, 1.2], "900 K": [0.37, 0.38, 0.43, 1.0]}, "highest_power_factor_over_relaxation_time_1e10_W_per_m_K2_s": {"300 K": 4.7, "600 K": 10, "900 K": 15}, "doping_at_that_power_factor_per_cm3": {"300 K": 1e+21, "600 K": 1e+21, "900 K": 1e+21}, "seebeck_coefficient_at_that_power_factor_microvolt_per_K": {"300 K": -46, "600 K": -70, "900 K": -88}, "with_a_coefficient_of_at_least_100_microvolt_per_K": {"highest_power_factor_over_relaxation_time_1e10_W_per_m_K2_s": {"300 K": 2.2, "600 K": 5.6, "900 K": 12}, "doping_at_that_power_factor_per_cm3": {"300 K": 1e+19, "600 K": 4e+19, "900 K": 4e+20}, "seebeck_coefficient_at_that_power_factor_microvolt_per_K": {"300 K": -139, "600 K": -144, "900 K": -100}}, "gap_of_these_bands_eV": 3.39}, "ground_state": {"method": "r²SCAN", "program": "dft", "energy_above_hull_meV_per_atom": 0, "magnetic_order": "none"}, "notes_on_the_results": {"notes": ["The bands are r²SCAN's, corrected by a fit to HSE06's own levels at 36 k-points. Near the edges the fit misses a point that is left out of it by about 2 meV, on average.", "The bands have a gap of 3.39 eV, against a gap of 2.86 eV in r²SCAN with spin–orbit coupling.", "The sums count the calculated bands' states within 1.2 eV of the band edges, with BoltzTraP2's limit on the Fermi function's argument (fd._FD_XMAX) set to 60. For the second set, our script finds the mean squared velocity at each energy in bins of 0.005 meV, on up to eight randomly shifted k-meshes.", "BoltzTraP2 interpolated the bands from 189 k-points that symmetry leaves distinct, and misses further points near the edges by about 1 meV. The crystal's lattice planes lie up to 12.7 Å apart, so each k-point near a band edge was put on a line of 12 across the zone, at right angles to those planes. As a check, the sums were repeated with lines of half as many, and with a Fourier series that is smoother from one line to the next, each time with other random shifts. That changes the given tables of Seebeck coefficients and conductivities by 3% or less, with a coefficient's size taken as at least 86 μV/K and at most 500. Any that it changes by over 5%, or doesn't give, is null, as is an axis's coefficient wherever its conductivity is. So is any mass or power factor that rests on one, or itself changes by over 10%, or whose best doping isn't settled.", "A Seebeck coefficient is also null where the Fermi level would lie over 0.5 eV beyond the gap, which wasn't calculated.", "The highest power factor is sought among the dopings of 10¹⁷ to 10²¹ per cm³ that give the coefficient the carriers' own sign, and leave the Fermi level within 0.5 eV of the gap. At 300, 600 and 900 K it is still rising at one of those limits. At 300, 600 and 900 K its coefficient is under 100 μV/K in size, so the carriers' own conduction of heat would leave a poor thermoelectric."]}, "run_times": {"this_property": ["r²SCAN+SOC single point with band energies, 6 runs (20 atoms, 24 k-points): from 46 s (bands at 4 k-points) to 2.7 min (bands at 45 k-points) on 16 vCPUs (Intel Xeon), summing to 7.9 min.", "Gaussian-process model of a hybrid's correction to the bands, 3 runs: 1 to 2 s each on 4 vCPUs (AMD EPYC), summing to 5 s.", "HSE06+SOC single point with band energies, 5 runs (20 atoms, 8 k-points, bands at 6 k-points, light settings): 4.9 to 8.1 min each on 32 vCPUs (Intel Xeon), summing to 31 min.", "r²SCAN+SOC single point with band energies, 2 runs (20 atoms, 24 k-points, bands at 63 k-points): 4.3 to 4.9 min each on 16 vCPUs (Intel Xeon).", "BoltzTraP2, band interpolation and Boltzmann transport, 3 runs (20 atoms, 36 bands): from 35 s (144 irreducible k-points) to 38 s (189 irreducible k-points) on 4 vCPUs (AMD EPYC), summing to 1.8 min.", "Together these used 21 vCPU-hours."]}}